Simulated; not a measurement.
{"formula": "Sc10Sn4N3", "space_group": "I4/mmm", "property": "Mössbauer parameters", "of": {"nucleus": "119Sn"}, "method": {"name": "r²SCAN", "program": "dft", "known_error": "In our tests its isomer shifts missed 27 measured ones by 0.12 mm/s on average, and its splittings were typically a quarter off, and too large for tin(II)."}, "notes": ["The parameters are for atoms at rest. Velocities are for the γ ray of 23.87 keV. The splitting has the sign of eQVzz, for the excited level's tabulated quadrupole moment Q of −132 mb (Stone, IAEA, INDC(NDS)-0833, 2021). A site's number counts its element's sites in the structure's order.", "The isomer shift is against CaSnO₃ or SnO₂, from the density at the nucleus by a straight line that is fitted to the measured shifts of 27 sites. How well it ranks similar crystals hasn't been tested.", "Spin–orbit coupling is left out, which can move the gradients at and beside Sn. In our tests it moved some heavy elements' by next to nothing, and Bi's in Bi₂Se₃ by over half."], "values": {"sites": {"Sn1": {"isomer_shift_mm_per_s": 1.77, "quadrupole_splitting_mm_per_s": 0.32, "Vzz_1e21_V_per_m2": -3.84, "asymmetry": 0, "Vzz_axis": "along c (towards a neighbouring Sc)"}, "Sn2": {"isomer_shift_mm_per_s": 1.58, "quadrupole_splitting_mm_per_s": 0}}, "mean_isomer_shift_mm_per_s": 1.67}, "structure": {"cell": {"a": 4.419, "c": 32.688}, "sites": [["Sc", "4c", 0, 0.5, 0], ["Sc", "4e", 0, 0, 0.068], ["Sc", "4e", 0, 0, 0.2057], ["Sc", "8g", 0, 0.5, 0.1362], ["Sn", "4e", 0, 0, 0.2981], ["Sn", "4e", 0, 0, 0.4319], ["N", "2a", 0, 0, 0], ["N", "4e", 0, 0, 0.1368]], "relaxed_in": "r²SCAN", "starting_structure": "a guess, made by putting other elements into a known structure and scaling its cell"}, "ground_state": {"method": "r²SCAN", "program": "dft", "energy_above_hull_meV_per_atom": 12, "magnetic_order": "none"}, "notes_on_the_results": {"notes": ["By Löwdin's projections, Sn1's valence shell holds 1.46 s and 3.49 p electrons, of which the p orbital along the axis of Vzz holds 1.20 electrons, and the two across it 1.14 each on average; Sn2's valence shell holds 1.38 s and 3.50 p electrons. These counts move charge from anions to cations, so they compare only between sites with like neighbours, and to about 0.03 electron. In our tests an imbalance of under 0.2 electron followed the gradient poorly. In a few test crystals an s electron was worth about +3.6 mm/s of shift, and a p electron −0.4."]}, "run_times": {"this_property": ["r²SCAN single point with electric field gradients (17 atoms, 675 k-points): 24 s on 16 vCPUs (Intel Xeon).", "r²SCAN single point with electric field gradients (17 atoms, 256 k-points): 48 s on 4 vCPUs (Intel Xeon).", "r²SCAN single point (17 atoms, 256 k-points): 54 s on 4 vCPUs (Intel Xeon).", "Together these used 13 vCPU-minutes."]}}